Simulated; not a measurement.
{"formula": "LiCl·2H2O", "space_group": "P2_1/c", "property": "spin–orbit splittings at the band edges", "method": {"name": "r²SCAN with spin–orbit coupling", "program": "dft", "known_error": "In our tests on 11 semiconductors with no atom heavier than tellurium, r²SCAN's split-off energies were typically 5% under the measured ones (in Carrier and Wei, arXiv:cond-mat/0403409), while its gaps are usually too narrow, and its spin splittings have had only one test against measurement (Sakano et al., arXiv:1205.3005)."}, "notes": ["The bands, and so the gap, were made self-consistent with spin–orbit coupling, with no atom moved.", "The crystal has an inversion, which with time reversal keeps every level twofold, so no band's spins are split.", "The remaining notes are on the crystal's structure and ground state.", "The gap in r²SCAN+rVV10 is typically 20 to 30% too narrow, by our tests."], "structure": {"cell": {"a": 6.054, "b": 9.253, "c": 6, "beta": 114.37}, "sites": [["Li", "4e", 0.0063, 0.1618, 0.4585], ["O", "4e", 0.1883, 0.6935, 0.8154], ["O", "4e", 0.2134, 0.0106, 0.7117], ["H", "4e", 0.2054, 0.5948, 0.765], ["H", "4e", 0.2384, 0.0453, 0.8746], ["H", "4e", 0.3536, 0.7196, 0.9231], ["H", "4e", 0.3742, 0.5156, 0.2239], ["Cl", "4e", 0.289, 0.1267, 0.222]], "relaxed_in": "r²SCAN+rVV10", "starting_structure": "a guess, made by putting other elements into another crystal's structure, and relaxing or resizing it with learned potentials"}, "values": {"r²SCAN_gap_without_the_coupling_eV": 5.95, "r²SCAN_gap_with_the_coupling_eV": 5.93, "valence_top_at": "Γ", "conduction_bottom_at": "Γ", "valence_spin_splitting_meV": 0, "valence_spin_splitting_coefficient_α_eV_Å": 0, "conduction_spin_splitting_meV": 0, "conduction_spin_splitting_coefficient_α_eV_Å": 0}, "ground_state": {"method": "r²SCAN+rVV10", "program": "dft", "energy_above_hull_meV_per_atom": 0, "magnetic_order": "none"}, "notes_on_the_results": {"notes": ["Without the coupling, neither edge is a threefold level that lies clear of the other bands, so no split-off energy is given."]}, "run_times": {"this_property": ["r²SCAN single point (32 atoms, 32 k-points): 12 s on 4 vCPUs (Intel Xeon).", "r²SCAN single point (32 atoms, 120 k-points): 10 s on 16 vCPUs (Intel Xeon).", "r²SCAN single point with band energies (32 atoms, 32 k-points, bands at 88 k-points): 11 s on 16 vCPUs (Intel Xeon).", "r²SCAN single point with band energies (32 atoms, 32 k-points, bands at 5 k-points): 15 s on 4 vCPUs (Intel Xeon).", "r²SCAN+SOC single point with band energies (32 atoms, 32 k-points, with a search for the band edges over many further k-points): 13 s on 16 vCPUs (Intel Xeon).", "Together these used 11 vCPU-minutes."]}}